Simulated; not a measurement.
{"formula": "BaMgInAl2", "space_group": "Imm2", "property": "surface energy and work function", "of": {"face": "(0 0 1)", "terminations": ["half a plane of Ba, with In at 1.40 Å beneath it as cut", "half a plane of Ba, with Al at 1.40 Å beneath it as cut"]}, "method": {"name": "r²SCAN on a slab", "program": "dft", "known_error": "In our r²SCAN tests, work functions were 0.2 eV too low on average and up to 0.7 (37 faces of 16 crystals), and five elements' mean surface energies within 21% of measurement; compounds' are untested."}, "notes": ["The surface stress is rough: in our test on one face of a metal, it went from 0.8 to 1.9 N/m with the mesh and the thickness.", "The cut leaves half of one plane on each side, and a face that ends in a whole plane can have very different values.", "The cut breaks 18.2 Ba–Al (3.59 to 3.89 Å), 9.1 Ba–In (3.60 Å), 9.1 Ba–Mg (3.75 to 3.90 Å) and 4.6 In–Al (2.80 Å) bonds per nm², for the two new faces together.", "The slab's two sides differ, so its energy and stress are their means, and any pair of numbers is in the order of the terminations.", "The slab is bare and stoichiometric. A learned potential (PET-OMat) chose its cut and starting positions, from which r²SCAN relaxed it, with its middle held. A reconstruction may have been missed, and no other thickness was tried."], "structure": {"cell": {"a": 4.651, "b": 4.721, "c": 12.073}, "sites": [["Ba", "2a", 0, 0, 0], ["Mg", "2b", 0, 0.5, 0.2568], ["In", "2a", 0, 0, 0.6161], ["Al", "2a", 0, 0, 0.3845], ["Al", "2b", 0, 0.5, 0.7579]], "relaxed_in": "r²SCAN", "starting_structure": "a calculated one from the Alexandria database", "slab": {"atoms": 30, "thickness_A": 18.1, "surface_cell": {"a": 4.65, "b": 9.44, "gamma": 90.0}}}, "values": {"mean_surface_energy_J_per_m2": 0.93, "work_function_eV": [2.62, 2.35], "mean_tensile_surface_stress_averaged_over_directions_N_per_m": 0.6, "outer_atoms_move_out_from_slab_middle_A": [{"Ba": -0.24}, {"Ba": -0.22}]}, "ground_state": {"method": "r²SCAN", "program": "dft", "energy_above_hull_meV_per_atom": 31, "magnetic_order": "none"}, "notes_on_the_results": {"notes": ["Another cut of this face gives 0.94 J/m², as the mean of its two sides."]}, "run_times": {"this_property": ["The learned potential PET-OMat, first guess at the structure, which DFT may not use (5 atoms): 9 s on 4 vCPUs (AMD EPYC).", "The learned potential PET-OMat, screening and relaxations of candidate slabs, 3 runs (at most 112 atoms): from 42 s (1 face) to 2.1 min (12 faces) on 16 vCPUs, summing to 3.7 min.", "r²SCAN relaxation in a fixed cell, 6 runs (cell with vacuum): from 24 s (30 atoms, 32 k-points, 4 steps) to 2.6 min (50 atoms, 16 k-points, 6 steps) on 16 vCPUs, summing to 7.8 min.", "r²SCAN single point, 10 runs: from 30 s (15 atoms, 144 k-points, cell with vacuum) to 3.6 min (50 atoms, 36 k-points, cell with vacuum) on 16 vCPUs (Intel Xeon), summing to 13 min.", "r²SCAN single point, 2 runs (5 atoms, 1,584 k-points): 87 s each on 4 vCPUs (Intel Xeon).", "Together these used 6.6 vCPU-hours.", "These runs were for 6 cuts of its faces together."]}}